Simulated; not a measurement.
{"formula": "Fe2CoPd9", "space_group": "P4/mmm", "property": "magnetic moments under pressure", "method": {"name": "r²SCAN, from cells of slightly less and more volume with the shape and atoms relaxed, at 0 K", "program": "dft", "known_error": "In our tests of r²SCAN on three strongly magnetic metals, the net moment's fall with pressure was within 12% of the measured one in two of them, but three times too small in YFe₂, and in 29 crystals whose d ln m/d ln V was 1 or more, another meta-GGA found no magnetic order in half, and typically differed by a factor of two in the rest."}, "notes": ["The remaining notes are on the crystal's structure and ground state.", "r²SCAN puts the magnetic metals Cr, Fe and Co too low in energy beside many of their compounds, so one that has been made can seem unstable, most of all where that element is among its competing phases.", "r²SCAN can give a metal moments that are too large, or that the real one lacks, and can choose the wrong order."], "structure": {"cell": {"a": 3.849, "c": 11.617}, "sites": [["Fe", "2g", 0, 0, 0.3324], ["Co", "1a", 0, 0, 0], ["Pd", "1c", 0.5, 0.5, 0], ["Pd", "2e", 0, 0.5, 0.5], ["Pd", "2h", 0.5, 0.5, 0.3338], ["Pd", "4i", 0, 0.5, 0.1677]], "relaxed_in": "r²SCAN", "starting_structure": "a calculated one from the Alexandria database"}, "values": {"log_moment_slope_with_log_volume": 0.08, "hydrostatic_bulk_modulus_GPa": 183}, "ground_state": {"method": "r²SCAN", "program": "dft", "energy_above_hull_meV_per_atom": 30, "magnetic_order": "ferromagnetic"}, "notes_on_the_results": {"notes": ["With 2% less and more volume (steps of 0.02 in ln V), and the shape and atoms relaxed, in the same magnetic order, the pressure changes by +3.86 and −3.47 GPa, which is a bulk modulus of 183 GPa. Each 1% of volume changes a by 0.33% and c by 0.33%.", "The integral of the spin density's size, which is 1.11 μB per atom, changes by −0.17% when squeezed and by +0.16% when stretched, so d ln m/d ln V is 0.08. The net moment changes by −0.005 and +0.003 μB per formula unit."]}, "run_times": {"this_property": ["r²SCAN relaxation in a fixed cell, 5 runs (12 atoms, 486 k-points, spin-polarised): from 15 s (1 step) to 44 s (3 steps) on 16 vCPUs (Intel Xeon), summing to 2.5 min."]}}